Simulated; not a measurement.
{"formula": "LiCdSbF6", "space_group": "P312", "property": "effective masses", "method": {"name": "r²SCAN without spin–orbit coupling or phonons, as the bare bands' conductivity masses, averaged over each edge's carriers at 300 K", "program": "The DFT code and BoltzTraP2 26.3.1", "known_error": "In our tests against HSE06 with spin–orbit coupling, r²SCAN's mean masses were 8% off for the electrons of 12 semiconductors and 13% off for the holes of nine, which were mostly too light."}, "notes": ["A carrier's mass is the harmonic mean over directions.", "The distance to the next band is the least at one k-point, among the states within 0.1 eV of the edge.", "Spin–orbit coupling on its heavy atoms can change the masses markedly.", "Coordinates of k are in the reciprocal axes of the conventional cell.", "The remaining notes are on the crystal's structure and ground state.", "The gap of a halide in r²SCAN is typically 25 to 35% too narrow, by our tests."], "structure": {"cell": {"a": 5.395, "c": 4.898}, "sites": [["Li", "1a", 0, 0, 0], ["Cd", "1c", "1/3", "2/3", 0], ["Sb", "1f", "2/3", "1/3", 0.5], ["F", "6l", 0.3214, 0.0113, 0.7628]], "relaxed_in": "r²SCAN", "starting_structure": "a calculated one from the Alexandria database"}, "values": {"electron_mass_mₑ": 0.78, "electron_masses_by_direction_mₑ": {"in the ab plane": 0.79, "along c": 0.76}, "electron_density_of_states_mass_mₑ": 0.76, "effective_density_of_conduction_states_at_300_K_per_cm3": 1.7e+19, "conduction_bottom_at": "A", "distance_to_the_next_conduction_band_eV": 1.71, "hole_mass_mₑ": 1.4, "hole_masses_by_direction_mₑ": {"in the ab plane": 1.5, "along c": 1.2}, "hole_density_of_states_mass_mₑ": 2.1, "effective_density_of_valence_states_at_300_K_per_cm3": 7.9e+19, "valence_top_at": "near k = (0.34, 0.33, 0.23)", "distance_to_the_next_valence_band_eV": 2.48}, "ground_state": {"method": "r²SCAN", "program": "dft", "energy_above_hull_meV_per_atom": 103, "magnetic_order": "none"}, "run_times": {"this_property": ["r²SCAN single point with band energies, 3 runs (9 atoms, 96 k-points): from 8 s (bands at 1 k-point) to 21 s (bands at 70 k-points) on 4 vCPUs (Intel Xeon), summing to 39 s.", "r²SCAN single point with band energies, 3 runs (9 atoms, 96 k-points): from 10 s to 23 s (both of those: bands at 320 k-points) on 16 vCPUs (Intel Xeon), summing to 46 s.", "BoltzTraP2, band interpolation and Boltzmann transport (9 atoms, 2 bands, 297 irreducible k-points): 6 s on 4 vCPUs (AMD EPYC).", "Together these used 15 vCPU-minutes."]}}